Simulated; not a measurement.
{"step": "Mo(C6H6)2* → Mo(cyclo[CCHCHCHCHCH])(C6H6)* + H*", "covered_by": "H*, 8 in the cell, or 4.6 a nm²", "abbreviations": {"C6H6": "benzene, C6H6"}, "face": "Mo(110)", "about": "Part of a network of reactions for the thermal atomic layer deposition of Mo on itself. The slab was cut from the crystal at rev-vdW-DF2's lattice (a = 3.149 Å), and is 6.7 Å thick, with its lowest 50% of atoms held. In rev-vdW-DF2's tests of this slab with Cl, CO and an adatom, a finer k-mesh than the energies' moved an energy of adsorption by up to 0.03 eV (1.5%), a wider cell (where the site was the same) by 0.02 eV (0.8%), and more held layers by 0.02 eV (0.9%), where the percentages are of those energies' mean size. ", "method": "Plane-wave PAW DFT in our DFT code. rev-vdW-DF2 made the structures and vibrations, from starts that learned potentials proposed, and r²SCAN+rVV10, optB88-vdW and RPBE are single points on those structures. optB88-vdW is close kin to rev-vdW-DF2, so their agreement shows little. RPBE has no dispersion, so it binds large fragments too weakly, to the slab and to each other. A star marks what is adsorbed. Energies are electronic, with no zero-point energy unless they say so. PET-MAD ran with D3 dispersion. The slab is Mo100, with its lowest 50 atoms held, in a cell of 1.75 nm² by 25 Å, with a dipole correction. Its k-mesh is 2×2 shifted for structures and 3×3 for energies, which are extrapolated from a Gaussian smearing of 0.2 eV. Each energy had a search for lower electronic states. rev-vdW-DF2's also tested for a magnet, and the other methods have spin only where it found one. In a bond or a structure the slab's atoms are marked (s) and the layer's (l), and z is from the slab's highest atom under the layer alone. Atoms count as bonded within 1.22 times the sum of their covalent radii plus 0.1 Å, and hollows of different stacking aren't told apart. Wavenumbers are with the slab held still, so by the reduced mass the stretch of a bond to one of its atoms is too low, by up to about half where that atom is much the lighter. The layer is held still too, so the stretch of a heavy atom's bond to one of its light atoms can be several times too low. The layer's copies are spectators, and whatever the equation names is added to them. Every structure has that same count, which stay whole on the slab but are arranged anew, and its energy is taken against the layer alone, as its own search arranged it, which needn't be the lowest way. What is added can squeeze the spectators into the rest of a small cell, which can cost more than on a wide face at this coverage. Only a metal atom that is added, bare or in a complex, may bond to spectators, and not if one of its ligands is their like. Any other bond to one counts as another species, and so as another step. Whether such a layer would form, or last at a process's temperature, isn't tested here. Each reactant and product is at its lowest found, in a cell of its own with the whole layer. But Mo(C6H6)2* was sought by landing the free molecule, so a lower form may lie behind a barrier. A path may pass through such a form, and the values still count from the given one.", "the_layer_alone_in_rev-vdW-DF2": {"copies_by_their_bonds": {"H to 3 Mo": 8}}, "search": "The learned potential PET-MAD began 18 scans and 40 guesses with the bonds half made, tried tops in 80 further arrangements of the spectators, and refined the lowest. DFT tried 3 of its lowest paths, and a lower one may exist. Moves between sites, of the spectators too, are taken to be faster than the step.", "known_errors": ["Against 15 barriers of small molecules on Ru, Rh, Ir and NiAl, derived from measurements (three are those of functionals that match molecular beams, one of them RPBE), the mean absolute error was 0.41 eV (46% of the mean size) in rev-vdW-DF2, 0.50 (55%) in r²SCAN+rVV10, 0.35 (39%) in optB88-vdW and 0.16 (18%) in RPBE. On average rev-vdW-DF2 put the 7 from the gas 0.56 eV (77%) too low, the 5 splittings on the surface 0.29 eV (31%) too low and the 3 recombinations 0.28 eV (22%) too high. In rev-vdW-DF2, 29 differences between them of over 0.2 eV (0.87 on average) were 58% off, and 86% had the right sign. So rev-vdW-DF2 missed our pass mark (0.2 eV and 25%, with differences under 50% off and 85% right in sign). RPBE met it. Trends between faces are barely tested. No measured case had a halogen, a precursor or a large ligand, or was on Mo or a silicide.", "In all 26 whole reactions that were checked against tabulated enthalpies (of metal halides, carbonyls and RuO₄), all four methods put the way from the gaseous precursor to the film too far uphill, by a mean 1.6 to 1.9 eV a molecule (47% to 57% of the mean size). Their spread doesn't show this error, and how it's shared among the steps is unknown.", "That check is of clean faces. Among spectators only two values were checked, water's binding among O on Ru and CO's barrier to burning among O on Rh (with 0.44 of a layer, against the measured 0.5), and the mean absolute error was 0.18 eV (20% of the mean size) in rev-vdW-DF2, 0.33 (37%) in r²SCAN+rVV10, 0.18 (21%) in optB88-vdW and 0.27 (30%) in RPBE. These are too few for a pass.", "A lower arrangement may exist. A fragment that is no step's reactant has seldom had such a start.", "Of 161 random states and tops on covered faces, a search twice as long from another seed found one lower by over 0.1 eV for 29 (18%), by 1.12 eV at most, and only a higher one for 25. It found one for 1 of the 2 that had none.", "In 14 random cases with no spin in the narrower cells, VASP's r²SCAN+rVV10 gave the saddles' heights over their two ends within 0.008 eV of this program's on average (1.0% of their mean size), and 0.04 eV at worst."], "outcome": "The top is a saddle that was converged on DFT's forces, with a negative curvature along its mode. DFT relaxations from its two sides gave the structures before and after it. Those could stop at 0.05 eV/Å, so either may be a shelf and no true minimum.", "top_above_the_reactants_eV": {"covered": {"rev-vdW-DF2": 0.76, "r²SCAN+rVV10": 0.78, "optB88-vdW": 0.84, "RPBE": 0.82, "range": "0.08 eV, 10% of their mean size (0.08 eV without RPBE)"}, "clean": {"rev-vdW-DF2": 0.67, "r²SCAN+rVV10": 0.72, "optB88-vdW": 0.69, "RPBE": 0.71}}, "top_above_the_free_molecule_eV": {"covered": {"rev-vdW-DF2": -1.18, "r²SCAN+rVV10": -1.41, "optB88-vdW": -0.96, "RPBE": 0.74, "range": "2.15 eV, 200% of their mean size (0.45 eV without RPBE)", "signs": "differ, but only by RPBE's"}, "clean": {"rev-vdW-DF2": -1.34, "r²SCAN+rVV10": -1.53, "optB88-vdW": -1.17, "RPBE": 0.57}}, "rise_of_the_top_from_the_clean_face_eV": {"rev-vdW-DF2": 0.16, "r²SCAN+rVV10": 0.12, "optB88-vdW": 0.21, "RPBE": 0.17, "range": "0.09 eV, 55% of their mean size (0.09 eV without RPBE)", "signs": "agree"}, "rates": {"about": "By transition-state theory, at kT/h over the highest in free energy of the top and the two sides, with no tunnelling, diffusion or count of equivalent paths. Where two fragments meet, a constant is per site, and is to be multiplied by both coverages. The adsorbate's atoms vibrate harmonically on a rigid slab, with imaginary modes and those under 50 cm⁻¹ raised to that, which understates the entropy of what is loosely bound. They leave out the layer's own vibrations and the entropy of its arrangements. The products apart have no energy here, so no rise to them is counted.", "°C": [200, 300, 400], "forward": {"rev-vdW-DF2_zero_point_change_to_the_top_eV": -0.17, "rev-vdW-DF2_prefactor_over_the_top_at_300_°C_per_s": "5.7e+12", "log10_rate_constant_per_s": {"rev-vdW-DF2": [6.4, 7.5, 8.4], "r²SCAN+rVV10": [6.2, 7.4, 8.2], "optB88-vdW": [5.6, 6.9, 7.8], "RPBE": [5.8, 7.0, 7.9], "range": [0.8, 0.6, 0.6], "range_without_RPBE": [0.8, 0.6, 0.6]}}, "from_the_gas": {"about": "Of an ideal gas that is trapped at every collision, and then either leaves or takes this step, on 15 sites a nm². It assumes a free way to where the path begins, which may be a ready hole in the layer, so the real chance may be orders of magnitude lower.", "collisions_per_site_and_s_at_10_Pa": [5100.0, 4600.0, 4300.0], "log10_chance_per_collision_if_the_way_in_is_free": {"rev-vdW-DF2": [0.0, 0.0, 0.0], "r²SCAN+rVV10": [0.0, 0.0, 0.0], "optB88-vdW": [0.0, 0.0, 0.0], "RPBE": [-9.4, -8.3, -7.4], "range": [9.4, 8.3, 7.4], "range_without_RPBE": [0.0, 0.0, 0.0]}}}, "in_rev-vdW-DF2": {"apart": {"Mo(C6H6)2*": "C to 3 Mo; C to 1 Mo (×5)", "H*": "H to 3 Mo"}, "along_the_path": {"before": {"eV_against_the_top_on_the_structures_mesh": -0.8, "parting_C8–H9_Å": 1.09, "bonded": "C to 1 Mo (×5); C to 3 Mo"}, "top": {"eV_against_the_top_on_the_structures_mesh": 0.0, "parting_C8–H9_Å": 1.63, "bonded": "C to 1 Mo (×3); C to 2 Mo; H to 2 Mo; C to 3 Mo; H to 1 Mo"}, "after": {"eV_against_the_top_on_the_structures_mesh": -0.44, "parting_C8–H9_Å": 2.44, "bonded": "C to 1 Mo (×3); C to 2 Mo; H to 3 Mo; C to 3 Mo; H to 1 Mo"}}, "at_the_top": {"bonds_to_the_slab_Å": {"C4–Mo(s)": [2.33], "C6–Mo(s)": [2.4, 2.59], "C8–Mo(s)": [2.09], "H9–Mo(s)": [1.9, 2.14], "C10–Mo(s)": [2.42, 2.46, 2.54], "H11–Mo(s)": [2.17], "C12–Mo(s)": [2.3]}, "own_bonds_Å": {"Mo1–C2": 2.35, "Mo1–C4": 2.38, "C2–C4": 1.45, "Mo1–C6": 2.38, "C4–C6": 1.48, "Mo1–C8": 2.06, "C6–C8": 1.5, "Mo1–C10": 2.42, "C8–C10": 1.51, "Mo1–C12": 2.34, "C2–C12": 1.44, "C10–C12": 1.49, "Mo1–C14": 2.25, "Mo1–C16": 2.32, "C14–C16": 1.42, "Mo1–C18": 2.23, "C16–C18": 1.43, "Mo1–C20": 2.25, "C18–C20": 1.44, "Mo1–C22": 2.29, "C20–C22": 1.42, "Mo1–C24": 2.24, "C14–C24": 1.44, "C22–C24": 1.42}, "bader_charge_e": -0.95, "bader_charges_e": {"Mo1": 1.21, "C2": -0.18, "C4": -0.26, "C6": -0.28, "C8": -0.46, "C10": -0.33, "C12": -0.28, "C14": -0.13, "C16": -0.1, "C18": -0.14, "C20": -0.13, "C22": -0.1, "C24": -0.14}, "work_function_eV": {"the_layer_alone": 4.85, "with_it": 3.85}, "wavenumbers_cm-1": "1008i 35 40 48 78 97 117 149 174 232 245 278 304 347 351 358 371 392 451 461 502 527 589 591 601 611 675 694 715 766 799 801 808 824 830 843 859 876 888 904 938 952 968 987 997 1002 1023 1081 1099 1102 1117 1121 1157 1216 1285 1292 1303 1334 1359 1362 1406 1416 1424 1458 2637 2862 3067 3075 3082 3084 3089 3098 3103 3111 3113", "to_the_nearest_spectators_Å": ["H3–H(l) 3.29", "H11–H(l) 3.38", "H5–H(l) 3.61"], "structure_Å": "Mo1 0.00 0.00 3.92; C2 1.72 0.70 2.48; H3 2.66 1.12 2.84; C4 1.63 -0.74 2.35; H5 2.44 -1.36 2.74; C6 0.33 -1.35 2.00; H7 0.20 -2.42 2.26; C8 -0.88 -0.48 2.13; H9 -2.18 -1.14 1.40; C10 -0.68 0.98 1.82; H11 -1.60 1.60 2.05; C12 0.59 1.58 2.30; H13 0.64 2.61 2.66; C14 -0.14 1.35 5.73; H15 0.00 2.43 5.77; C16 0.96 0.48 5.98; H17 1.95 0.90 6.16; C18 0.81 -0.92 5.79; H19 1.67 -1.58 5.88; C20 -0.50 -1.48 5.55; H21 -0.62 -2.56 5.45; C22 -1.61 -0.61 5.43; H23 -2.58 -1.03 5.17; C24 -1.44 0.80 5.45; H25 -2.29 1.46 5.27; Mo(s) 1.89 -0.72 0.03; Mo(s) -0.92 -0.71 0.05; Mo(s) -3.66 -0.69 -0.08; Mo(s) -1.87 1.92 -0.08; Mo(s) 0.90 1.88 0.04; H(l) 3.99 3.57 1.09; H(l) -4.18 3.56 1.10; H(l) 4.00 -4.16 1.08"}}, "doubts": ["The barrier to getting through the layer from the gas has no estimate here, and may be what limits this step."], "run_times": ["a search for a fragment's layers with the learned potential PET-MAD (142 atoms): 2,122 s on 16 vCPUs (AMD EPYC).", "anneals by molecular dynamics, and relaxations with a learned potential, and not DFT (108 atoms): 107 s on one shared H100.", "relaxations with a learned potential, and not DFT (108 atoms): 2 s on one shared H100.", "rev-vdW-DF2 relaxation of a slab in our DFT code, 4 runs (108 atoms): 71 to 119 s each on 16 vCPUs (AMD EPYC).", "rev-vdW-DF2 single point on a slab in our DFT code, with a search for lower electronic states, 3 runs (108 to 133 atoms): 48 to 930 s each on 16 vCPUs (AMD EPYC).", "a search for a fragment's poses with the learned potential PET-MAD (125 atoms): 539 s on 16 vCPUs (AMD EPYC).", "a search for a step's saddles with the learned potential PET-MAD, 2 runs (125 to 133 atoms): 1,010 to 1,065 s each on 16 vCPUs (AMD EPYC).", "a search for a fragment's poses among spectators with the learned potential PET-MAD (133 atoms): 280 s on 16 vCPUs (AMD EPYC).", "rev-vdW-DF2 search for a saddle and its ends in our DFT code, with the learned potential PET-MAD choosing the steps (133 atoms): 5,099 s on 16 vCPUs (AMD EPYC).", "a run of our DFT code that needed more memory (108 atoms): 444 s on 16 vCPUs (AMD EPYC).", "rev-vdW-DF2 single point on a slab in our DFT code, with a search for lower electronic states (108 atoms): 205 s on 32 vCPUs (AMD EPYC).", "r²SCAN+rVV10 single point on a slab in our DFT code, with a search for lower electronic states, 2 runs (108 to 133 atoms): 216 to 396 s each on 16 vCPUs (AMD EPYC).", "optB88-vdW single point on a slab in our DFT code, with a search for lower electronic states, 2 runs (108 to 133 atoms): 85 to 139 s each on 16 vCPUs (AMD EPYC).", "RPBE single point on a slab in our DFT code, with a search for lower electronic states, 2 runs (108 to 133 atoms): 67 to 147 s each on 16 vCPUs (AMD EPYC).", "rev-vdW-DF2 force constants of an adsorbate by finite differences in our DFT code, 5 runs (133 atoms): 1,101 to 1,614 s each on 16 vCPUs (AMD EPYC)."]}